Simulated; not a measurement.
{"formula": "Rb(H2)(SeH)", "space_group": "Pmc2_1", "property": "spin–orbit splittings at the band edges", "method": {"name": "r²SCAN with spin–orbit coupling", "program": "dft", "known_error": "In our tests on 11 semiconductors with no atom heavier than tellurium, r²SCAN's split-off energies were typically 5% under the measured ones (in Carrier and Wei, arXiv:cond-mat/0403409), while its gaps are usually too narrow, and its spin splittings have had only one test against measurement (Sakano et al., arXiv:1205.3005)."}, "notes": ["The bands, and so the gap, were made self-consistent with spin–orbit coupling, with no atom moved.", "Coordinates of k are in the reciprocal axes of the conventional cell.", "The remaining notes are on the crystal's structure and ground state.", "The gap in r²SCAN+rVV10 is typically 20 to 30% too narrow, by our tests."], "values": {"r²SCAN_gap_without_the_coupling_eV": 3.89, "r²SCAN_gap_with_the_coupling_eV": 3.88, "valence_top_at": "near k = (0, 0.17, 0)", "conduction_bottom_at": "zone-boundary point k = (0, 0.5, 0)", "valence_spin_splitting_meV": 4, "valence_spin_splitting_coefficient_α_eV_Å": "under 0.05", "conduction_spin_splitting_meV": 0, "conduction_spin_splitting_coefficient_α_eV_Å": "under 0.05"}, "structure": {"cell": {"a": 4.686, "b": 8.874, "c": 5.209}, "sites": [["Rb", "2a", 0, 0.1804, 0], ["H", "2b", 0.5, 0.0371, 0.3502], ["H", "2b", 0.5, 0.4059, 0.0729], ["H", "2b", 0.5, 0.4624, 0.9658], ["Se", "2b", 0.5, 0.1801, 0.4979]], "relaxed_in": "r²SCAN+rVV10", "starting_structure": "a calculated one from the Alexandria database"}, "ground_state": {"method": "r²SCAN+rVV10", "program": "dft", "energy_above_hull_meV_per_atom": 42, "magnetic_order": "none"}, "notes_on_the_results": {"notes": ["Without the coupling, the valence edge at Γ has three levels within 288 meV. With it, the second pair of levels there lies 168 meV lower than the first, and the third 380 meV lower. The closest fit to one threefold level has a split-off energy of 232 meV. That doesn't count as a value, since the fit misses one of the levels by 29 meV.", "Without the coupling, the conduction edge isn't a threefold level that lies clear of the other bands, so it gets no split-off energy.", "Spins at the valence edge: the band's two branches lie 4.1 meV apart. The edge lies 0.118 Å⁻¹ from Γ, where time reversal makes them meet, and under 1 meV higher than the band there. Near Γ they have no splitting that is linear in k, or one with a coefficient under 0.05 eV Å. The fit gives about 0.020, which is too small to be resolved here.", "Spins at the conduction edge: the band's two branches lie within 1 meV of each other. Near the zone-boundary point k = (0, 0.5, 0) they have no splitting that is linear in k, or one with a coefficient under 0.05 eV Å. The fit gives about 0.023, which is too small to be resolved here."]}, "run_times": {"this_property": ["r²SCAN single point, 2 runs (10 atoms): 5 s (48 k-points) and 10 s (180 k-points) on 4 vCPUs (Intel Xeon).", "r²SCAN single point with band energies, 2 runs (10 atoms, 48 k-points): 7 s (bands at 15 k-points) and 16 s (bands at 87 k-points) on 4 vCPUs (Intel Xeon).", "r²SCAN+SOC single point with band energies (10 atoms, 48 k-points, with a search for the band edges over many further k-points): 23 s on 16 vCPUs (Intel Xeon).", "Together these used 8.7 vCPU-minutes."]}}